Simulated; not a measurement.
{"formula": "Na2AgAsO4", "space_group": "Pmn2_1", "property": "orbital make-up of the electronic states", "method": {"name": "r²SCAN, with Löwdin's projections of the states", "program": "our DFT code", "known_error": "In our tests on 61 crystals, our DFT code and VASP agreed within 0.05 eV on a centre and 1 point on a share nine times in ten, but another choice of orbitals often changes a share by 10 to 60% of itself, and typically moves a centre by 0.1 eV, or by 0.3 for an early metal's d and 0.7 for a metal's p."}, "notes": ["Our DFT code projects the states on free atoms' orbitals, made orthogonal by Löwdin's method, and our own script averages over energy, so counts and shares are approximate.", "A shell's centre is the mean energy of the middle 80% of its filled states, over all its element's atoms, and its marks are the means around their 10% and 90% points. Its count includes its share of the bonds, so a formally empty shell has one too.", "What a shell has below the lowest energy that is counted, as in the 2s bands of N, O and F, is left out, so its count can be short.", "Energies are from the valence-band top, and states are counted down to −12 eV, or −17 for As 4s. A shell may have gaps between its marks, so its centre is a mean and needn't be a level. Weight in a distant band can pull a mark far out, and the centre too.", "The shares of the highest filled and the lowest empty state are means over any states that are degenerate with them. Those within 0.3 eV can differ, since a flatter band nearby can outweigh that state.", "The remaining notes are on the crystal's structure and ground state.", "r²SCAN puts Cu's and Ag's filled d levels too high, so such a compound's gap is typically 0.8 to 1.5 eV too narrow, and can close."], "caution": "Some of these results are doubtful; see the notes after them.", "values": {"filled_shells": {"Ag 4d": {"electrons_per_atom": 9.9, "centre_eV": -1.36, "lower_mark_eV": -2.9, "upper_mark_eV": -0.3}, "As 4s": {"electrons_per_atom": 0.5, "centre_eV": -8.45, "lower_mark_eV": -8.5, "upper_mark_eV": -8.4}, "As 4p": {"electrons_per_atom": 1.2, "centre_eV": -4.98, "lower_mark_eV": -5.2, "upper_mark_eV": -3.4}, "O 2p": {"electrons_per_atom": 5.1, "centre_eV": -2.73, "lower_mark_eV": -5.6, "upper_mark_eV": -0.7}}, "shares_within_0.3_eV_of_the_valence_band_top_percent": {"Ag 4d": 52, "O 2p": 45, "the rest": 3}, "shares_within_0.3_eV_of_the_conduction_band_bottom_percent": {"O 2p": 8, "As 4s": 3, "Ag 4d": 1, "the rest": 88}, "shares_of_the_highest_filled_state_percent": {"Ag 4d": 50, "O 2p": 47, "the rest": 2}, "shares_of_the_lowest_empty_state_percent": {"O 2p": 5, "As 4s": 3, "Ag 4d": 1, "the rest": 91}}, "structure": {"cell": {"a": 6.972, "b": 6.019, "c": 5.632}, "sites": [["Na", "4b", 0.2459, 0.1761, 0], ["Ag", "2a", 0, 0.3355, 0.4967], ["As", "2a", 0, 0.6772, 0.0046], ["O", "2a", 0, 0.4088, 0.9147], ["O", "2a", 0, 0.69, 0.3043], ["O", "4b", 0.1972, 0.8121, 0.9]], "relaxed_in": "r²SCAN", "starting_structure": "a calculated one from the Alexandria database"}, "ground_state": {"method": "r²SCAN", "program": "our DFT code", "energy_above_hull_meV_per_atom": 5, "magnetic_order": "none"}, "notes_on_the_results": {"notes": ["The rest of the states lies in shells that aren't named, such as most elements' outer s, or in no orbital, as between the atoms. At the conduction-band bottom it is so large that the named shells are a poor description. Most metals' empty p shells aren't projected on, so their neighbours' counts and shares take in part of that weight."]}, "run_times": {"this_property": ["Our DFT code, r²SCAN single point with density of states (16 atoms, 80 k-points, 720-point k-mesh for the density of states): 57 s on 16 vCPUs (Intel Xeon)."]}}